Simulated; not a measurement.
{"formula": "NbCr2", "space_group": "Fd-3m", "property": "relaxed structure and ground state", "method": {"name": "vdW-DF2", "program": "VASP 6.6.1", "in_general": "The crystal is relaxed with density functional theory in VASP, a plane-wave PAW code, using vdW-DF2, a nonlocal van der Waals functional, with spin. DFT starts from a learned potential's guess (PET-MAD or PET-OMat) where that lies near the starting structure, and from the starting structure too where the guess goes far. A few collinear magnetic orders are tried wherever a moment survives, and the relaxation keeps the starting symmetry unless such an order lowers it. All this is at 0 K, for perfectly ordered crystals, without zero-point energy, spin–orbit coupling or a Hubbard U. VASP gives the energies, forces and stresses, and our own optimiser moves the atoms and the cell, with the stress corrected for the finite cutoff."}, "structure": {"origin_choice": 2, "cell": {"a": 7.063}, "sites": [["Nb", "8a", 0.125, 0.125, 0.125], ["Cr", "16d", 0.5, 0.5, 0.5]], "relaxed_in": "vdW-DF2", "starting_structure": "a measured one from the Crystallography Open Database", "before_relaxation": {"space_group": "Fd-3m", "origin_choice": 2, "cell": {"a": 6.974}, "sites": [["Nb", "8a", 0.125, 0.125, 0.125], ["Cr", "16d", 0.5, 0.5, 0.5]]}}, "values": {"volume_Å3_per_atom": 14.68, "density_g_per_cm3": 7.42, "formation_energy_eV_per_atom": -0.025, "band_gap_eV": 0.0, "magnetic_order": "none"}, "measured": ["Measured at an unlisted temperature: a = 6.974 Å (Izvestiya Akademii Nauk SSSR, Neorganicheskie Materialy 1, 2205, 1965; COD 1524739). The relaxed volume is 3.9% larger."], "notes_on_the_results": {"notes": ["Relaxed NbCr₂: space group Fd-3m, 6 atoms in the primitive cell, 14.68 Å³ per atom, 7.42 g/cm³", "Neighbours: Nb has 12 Cr at 2.93 Å and 4 Nb at 3.06 Å. Cr has 6 Cr at 2.50 Å and 6 Nb at 2.93 Å [icosahedron].", "Formation energy: −0.025 eV per atom, from bcc Nb (space group Im-3m) and antiferromagnetic bcc Cr (space group Im-3m).", "Magnetism: no moments. No lower state came from starting with parallel or opposed spins.", "Band gap (vdW-DF2): none, so it is a metal. The density of states at the Fermi level, averaged over about 0.1 eV, is 1.31 per eV per atom."]}, "run_times": {"this_calculation": ["VASP, vdW-DF2 single point, 17 runs: from 26 s (6 atoms, 8×8×8 k-mesh, light settings) to 9.3 min (12 atoms, 256 k-points, spin-polarised, light settings) on 16 vCPUs, summing to 50 min.", "The learned potential PET-OMat, finite-difference Hessian to precondition DFT's relaxation (6 atoms): 9 s on 4 vCPUs (AMD EPYC).", "VASP, vdW-DF2 relaxation (6 atoms, 6×6×6 k-mesh, 3 steps): 2.0 min on 16 vCPUs (AMD EPYC).", "VASP, vdW-DF2 single point with band energies (6 atoms, 8×8×8 k-mesh, bands at 68 k-points): 2.2 min on 16 vCPUs (AMD EPYC).", "Together these used 15 vCPU-hours."]}}